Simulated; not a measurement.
{"formula": "Eu4OCl6", "space_group": "P6_3mc", "property": "dielectric response", "method": {"name": "r²SCAN+rVV10 finite displacements for the vibrations and the Born charges, by forces and Berry phases, and HSE06 perturbation theory for the electronic permittivity, at 0 K, in its magnetic order", "program": "dft", "known_error": "In our tests of this method on magnetic insulators in which HSE06 gave a value, most of them with a U, the electronic permittivity was typically 5% from the measured one (12 crystals, whose mean errors reached 10%), and the static one typically 7% (15, many measured at room temperature, whose mean errors reached 21%)."}, "notes": ["Perturbation theory here doesn't take r²SCAN with spin, so the electronic permittivity is HSE06's, on the same structure. In our tests HSE06's electronic permittivity was 5% below the measured one in MnO, but 20 and 51% above it in two compounds of Eu.", "The indices and the reflectance, at normal incidence, hold well below the gap and above the vibrations, and the polarisability is by Clausius and Mossotti's relation. A single permittivity is a mean over directions, and the single index and the reflectance follow from the mean electronic permittivity. The principal indices are listed lowest first, and the birefringence is their spread.", "Tensors have x along a and y in the plane of a and b, and a Born tensor is that of the atom at its site's listed position, with a row for each direction of the field. An element's sites are numbered in the structure's order.", "The listed frequencies are harmonic, at Γ and transverse, with each degenerate set given once. Stability away from Γ wasn't calculated.", "The static permittivity is for a cell that keeps its shape, so it leaves out any part from a piezoelectric strain.", "The remaining notes are on the crystal's structure and ground state.", "r²SCAN can make the volume of a compound of divalent Eu 5% too small.", "r²SCAN puts europium's filled 4f states too high, so the real gap may be much wider than r²SCAN's.", "r²SCAN+rVV10 can choose the wrong magnetic order, or give one to a crystal that really has none."], "caution": "Some of these results are doubtful; see the notes after them.", "values": {"static_permittivity": 7.97, "electronic_permittivity": 3.37, "ionic_permittivity": 4.6, "refractive_index": 1.84, "principal_refractive_indices": [1.83, 1.83, 1.849], "birefringence": 0.019, "reflectance_below_the_gap": 0.087, "electronic_polarisability_Å3_per_formula_unit": 28.1, "static_permittivity_tensor": [[7.77, 0, 0], [0, 7.77, 0], [0, 0, 8.39]], "electronic_permittivity_tensor": [[3.35, 0, 0], [0, 3.35, 0], [0, 0, 3.42]], "born_charges_e": [{"site": "Eu1", "mean": 2.45, "tensor": [[2.18, 0, 0], [0, 2.18, 0], [0, 0, 2.99]]}, {"site": "Eu2", "mean": 2.48, "tensor": [[2.54, -0.06, -0.21], [-0.06, 2.47, 0.12], [-0.18, 0.1, 2.43]]}, {"site": "O", "mean": -2.34, "tensor": [[-2.29, 0, 0], [0, -2.29, 0], [0, 0, -2.44]]}, {"site": "Cl1", "mean": -1.24, "tensor": [[-1.13, -0.24, -0.12], [-0.24, -1.41, 0.07], [-0.11, 0.06, -1.18]]}, {"site": "Cl2", "mean": -1.28, "tensor": [[-1.27, 0.11, -0.05], [0.11, -1.14, 0.03], [-0.04, 0.02, -1.44]]}], "infrared_active_frequencies_cm-1": [60, 80, 98, 100, 107, 118, 144, 147, 154, 156, 163, 167, 184, 185, 223, 370, 380], "permittivity_that_each_adds": [0.02, 0.0, 0.39, 0.28, 0.07, 0.58, 1.44, 0.46, 0.01, 0.38, 0.35, 0.02, 0.02, 0.03, 0.12, 0.17, 0.27], "other_optical_frequencies_cm-1": [45, 59, 61, 64, 64, 68, 101, 103, 105, 116, 122, 141, 144, 145, 150, 158, 161, 188, 194, 207, 209, 212, 221, 371, 379], "highest_polar_longitudinal_frequency_cm-1": 407}, "structure": {"cell": {"a": 9.348, "c": 7.056}, "sites": [["Eu", "2b", "1/3", "2/3", 0], ["Eu", "6c", 0.1962, 0.8038, 0.434], ["O", "2b", "1/3", "2/3", 0.329], ["Cl", "6c", 0.1408, 0.8592, 0.0399], ["Cl", "6c", 0.4678, 0.5322, 0.7205]], "relaxed_in": "r²SCAN+rVV10", "starting_structure": "a measured one from the Crystallography Open Database"}, "ground_state": {"method": "r²SCAN+rVV10", "program": "dft", "energy_above_hull_meV_per_atom": 0, "magnetic_order": "ferromagnetic"}, "notes_on_the_results": {"notes": ["Of the 4.60 that the ions add to the mean permittivity, 1.44 comes from the vibration at 144 cm⁻¹ (kinetic energy 84% Cl and 15% Eu), 0.58 from that at 118 cm⁻¹ (84% Cl and 15% Eu) and 0.46 from that at 147 cm⁻¹ (60% Eu and 40% Cl). The lowest vibration that adds 0.1 or more is at 98 cm⁻¹ (83% Cl and 16% Eu), and adds 0.39. The polar vibrations' mean frequency, weighted by what each adds and taken over inverse squares, is 137 cm⁻¹.", "The lowest optical vibration's kinetic energy is 86% Eu and 14% Cl, and the highest one's 94% O.", "Where the gap without exact exchange is narrow or closed, as it is here, HSE06's electronic permittivity can be far off.", "For comparison, the crystal was relaxed again and calculated wholly in PBEsol, with a U of 8.8 eV on Eu, without dispersion forces. Its volume there is 0.8% larger. Its gap on the k-mesh is then 3.94 eV. That gives a mean electronic permittivity of 3.56 and a static one of 8.91, with the lowest vibration at 45 cm⁻¹. That relaxation, and any run in PBEsol with phonons or Berry phases, count in this record's times, but not in its values."]}, "run_times": {"this_property": ["r²SCAN+rVV10 finite-difference Γ-point phonons with their ground state (22 atoms, 80 k-points, spin-polarised): 14 min on 16 vCPUs (AMD EPYC).", "r²SCAN+rVV10 single point with Berry-phase polarisation, 17 runs (22 atoms, 96 k-points, spin-polarised): 39 to 91 s each on 16 vCPUs (AMD EPYC), summing to 19 min.", "HSE06 single point (22 atoms, 3×3×3 k-mesh, spin-polarised): 89 s on 16 vCPUs (AMD EPYC).", "HSE06 DFPT permittivity and Born charges with their ground state (22 atoms, 3×3×3 k-mesh, further k-points of its own for the field's response, spin-polarised): 11 min on 32 vCPUs (AMD EPYC).", "PBEsol+U single point, 2 runs (22 atoms, spin-polarised): 46 s (36 k-points) and 67 s (96 k-points) on 4 vCPUs (AMD EPYC).", "PBEsol+U relaxation (22 atoms, 36 k-points, spin-polarised, 4 steps): 24 s on 16 vCPUs (AMD EPYC).", "PBEsol+U single point with band energies, 3 runs (22 atoms, 96 k-points, spin-polarised): from 30 s (bands at 12 k-points) to 58 s (bands at 42 k-points) on 16 vCPUs (AMD EPYC), summing to 2.1 min.", "PBEsol+U DFPT Γ-point phonons, permittivity and Born charges with their ground state (22 atoms, 36 k-points, further k-points of its own for the field's response, spin-polarised): 2.2 min on 16 vCPUs (AMD EPYC).", "Together these used 17 vCPU-hours."]}}